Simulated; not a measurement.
{"formula": "SrSe2O5", "space_group": "P-1", "property": "surface energy and band edges", "of": {"face": "(0 1 0)", "termination": "O, with O at 0.55 Å and O at 1.04 Å beneath it as cut"}, "method": {"name": "r²SCAN on a slab, with HSE06 for the band edges that are marked so", "program": "dft", "known_error": "In our tests on ten faces, ionisation energies were on average 0.4 eV off in HSE06 and 0.8 in r²SCAN, and up to 1.1 and 1.7 too low (MgO), and seven faces' affinities 0.3 and 0.4 eV off on average, and up to 0.9 and 1.2; the surface energy is untested."}, "notes": ["The band edges are the crystal's own, and leave out the face's states in the gap.", "The cut isn't flat, but goes round some atoms.", "The cut breaks 5.3 Sr–O (2.51 to 2.70 Å) bonds per nm², for the two new faces together.", "The slab is bare and stoichiometric. A learned potential (PET-OMat) chose its cut and starting positions, from which r²SCAN relaxed it, with its middle held. A reconstruction may have been missed.", "The remaining notes are on the crystal's structure and ground state.", "The gap in r²SCAN is typically 20 to 30% too narrow, by our tests."], "structure": {"cell": {"a": 6.932, "b": 6.993, "c": 10.909, "alpha": 85.22, "beta": 81.45, "gamma": 79.67}, "sites": [["Sr", "2i", 0.1838, 0.1081, 0.2567], ["Sr", "2i", 0.3058, 0.142, 0.6079], ["Se", "2i", 0.0826, 0.6645, 0.1211], ["Se", "2i", 0.1987, 0.6607, 0.4589], ["Se", "2i", 0.3743, 0.2306, 0.9331], ["Se", "2i", 0.3822, 0.6654, 0.714], ["O", "2i", 0.0321, 0.2754, 0.4726], ["O", "2i", 0.038, 0.7887, 0.2513], ["O", "2i", 0.1629, 0.402, 0.877], ["O", "2i", 0.1852, 0.8385, 0.7339], ["O", "2i", 0.1973, 0.4472, 0.1645], ["O", "2i", 0.2598, 0.0683, 0.0199], ["O", "2i", 0.2928, 0.8673, 0.4459], ["O", "2i", 0.3163, 0.528, 0.5956], ["O", "2i", 0.4495, 0.212, 0.3691], ["O", "2i", 0.4696, 0.1297, 0.7991]], "relaxed_in": "r²SCAN", "starting_structure": "a calculated one from the Materials Project", "slab": {"atoms": 96, "thickness_A": 20.6, "surface_cell": {"a": 6.93, "b": 10.91, "gamma": 98.6}}}, "values": {"surface_energy_J_per_m2": 0.28, "ionisation_energy_eV": 7.4, "electron_affinity_eV": 3.63, "ionisation_energy_hse06_eV": 8.05, "electron_affinity_hse06_eV": 3.31, "gap_at_face_eV": 3.5, "filled_surface_states_above_valence_top_eV": 0.27, "tensile_surface_stress_averaged_over_directions_N_per_m": 0.4, "outer_atoms_move_out_from_slab_middle_A": {"O": 0.13}}, "ground_state": {"method": "r²SCAN", "program": "dft", "energy_above_hull_meV_per_atom": 0, "magnetic_order": "none"}, "run_times": {"this_property": ["The learned potential PET-OMat, first guess at the structure, which DFT may not use (32 atoms): 11 s on 4 vCPUs (Intel Xeon).", "The learned potential PET-OMat, screening and relaxations of candidate slabs, 3 runs (at most 128 atoms): from 4.3 min (1 face) to 16 min (13 faces) on 16 vCPUs (AMD EPYC), summing to 25 min.", "r²SCAN relaxation in a fixed cell, 6 runs (cell with vacuum): from 36 s (96 atoms, 6 k-points, 6 steps) to 2.3 min (64 atoms, 6 k-points, 9 steps) on 16 vCPUs, summing to 6.7 min.", "r²SCAN single point, 11 runs: from 5 s (32 atoms, 24 k-points) to 71 s (96 atoms, 6 k-points, cell with vacuum) on 16 vCPUs, summing to 5.1 min.", "r²SCAN single point (32 atoms, 4 k-points, cell with vacuum): 41 s on 4 vCPUs (Intel Xeon).", "r²SCAN single point with band energies, 4 runs: from 6 s (32 atoms, 18 k-points, bands at 1 k-point) to 82 s (64 atoms, 9 k-points, bands at 20 k-points, cell with vacuum) on 16 vCPUs, summing to 3.3 min.", "r²SCAN single point with band energies (32 atoms, 12 k-points, bands at 1 k-point): 33 s on 4 vCPUs (Intel Xeon).", "HSE06 single point with band energies (32 atoms, 12 k-points, bands at 4 k-points): 56 s on 16 vCPUs (AMD EPYC).", "HSE06 single point, 3 runs (4 k-points, cell with vacuum): from 49 s (32 atoms) to 2.9 min (64 atoms) on 16 vCPUs (Intel Xeon), summing to 6.3 min.", "Together these used 13 vCPU-hours.", "These runs were for 3 cuts of its faces together."]}}